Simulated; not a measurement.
{"formula": "Sc3MnCu2", "space_group": "P4/mmm", "property": "magnetic ground state among collinear orders", "method": {"name": "r²SCAN", "program": "dft", "known_error": "On metals of V to Ni other than oxides and halides in our tests, it told rightly whether a magnet has a net moment or is an antiferromagnet in 82 of 96, made strong magnets' net moments 14% too large on average, and gave moments to 13 of 22 that have no magnetic order. Its competing phases and elements may have used any of our builds. Put on one zero, their energies agreed within 0.13 meV per atom in nine of ten, but about one magnetic run in fifty ended in another state."}, "notes": ["The moments are spins alone, and a site's is that within a sphere whose radius is about 0.4 of its atom's shortest bond.", "Plain r²SCAN's moments in the antiferromagnetic metals that we tested were about right where the measured ones are large, but 1 to 2 μB too high where those are about 2 μB or less. Plain r²SCAN also gives moments, small or large, to many metals that have no magnetic order."], "caution": "Some of these results are doubtful; see the notes after them.", "structure": {"cell": {"a": 3.24, "c": 10.16}, "sites": [["Sc", "1a", 0, 0, 0], ["Sc", "2g", 0, 0, 0.3188], ["Mn", "1d", 0.5, 0.5, 0.5], ["Cu", "2h", 0.5, 0.5, 0.1632]], "relaxed_in": "r²SCAN", "starting_structure": "a calculated one from the Alexandria database"}, "values": {"magnetic_order": "antiferromagnetic", "kind_of_order_is_decided_in_this_method": true, "net_moment_μB_per_formula_unit": 0.0, "site_moments_μB": {"Mn": [3.94, -3.94]}, "list_of_orders": [{"order": "the ground state's order (spins opposed in half of the Mn–Mn pairs at 3.25 Å, all at 4.59 Å and all at 10.09 Å)", "energy_meV_per_magnetic_atom": -38}, {"order": "spins opposed in half of the Mn–Mn pairs at 3.25 Å, all at 4.59 Å and half at 10.09 Å", "energy_meV_per_magnetic_atom": -30}, {"order": "spins opposed in half of the Mn–Mn pairs at 3.25 Å, all at 4.59 Å and none at 10.09 Å", "energy_meV_per_magnetic_atom": -12.4}, {"order": "spins opposed in none of the Mn–Mn pairs at 3.25 Å, none at 4.59 Å and all at 10.09 Å", "energy_meV_per_magnetic_atom": -6.5}, {"order": "parallel spins", "energy_meV_per_magnetic_atom": 0}, {"order": "spins opposed in all of the Mn–Mn pairs at 3.25 Å, none at 4.59 Å and none at 10.09 Å", "energy_meV_per_magnetic_atom": 93}]}, "ground_state": {"method": "r²SCAN", "program": "dft", "energy_above_hull_meV_per_atom": 35}, "notes_on_the_results": {"notes": ["By their coarse meshes of k-points, the list's energies can be several meV off.", "Spins are opposed in half of the Mn–Mn pairs at 3.24 Å and in all at 4.58 Å. The spins form alternating (101) layers, 3.1 Å apart.", "This is the lowest state found from eight collinear starts. The list's distances and energies, per Mn, are from rougher runs with fewer k-points, on the structure relaxed from parallel spins. With the two compared states relaxed and with the full k-points, this state lies 60 meV per Mn below parallel spins. The list leaves out further states, from +69 up.", "In its magnetic order, a distortion strains the crystal by up to 1.4%, which is averaged out in the structure that is given."]}}